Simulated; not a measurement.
{"material": "5 layers of MoS₂, stacked as AbA BcB CbC AcA CaC", "series": ["5 layers of MoS₂: the stacking changes"], "method": "Plane-wave PAW DFT in VASP, with static nuclei and a dipole correction, for a free-standing stack. It's relaxed in r²SCAN+rVV10 at 380 eV and 12×12 k-points, and again in each of rev-vdW-DF2, optB86b-vdW and LDA, on that method's own lattice. The lattice is the lone layer's. HSE06-D3(BJ) gives single points on the r²SCAN+rVV10 structures, at 350 eV and 6×6 k-points. Levels are generalised Kohn–Sham ones, on the mesh and the lines of symmetry, or for HSE06 on its mesh and at the main method's edges and valleys. Spin–orbit coupling is left out unless it's named, and starts with spin were tried in r²SCAN+rVV10. Each layer's type of structure is assumed, and it may never have been made in that form. The stacking is chosen, and keeps its threefold symmetry. It needn't be the lowest. The FFT grids are set by hand, so that compared runs share them, and VASP warns wherever one is under its accurate size.", "definitions": "A stacking's letters are its planes' sites from the bottom, with capitals for the anions and a space between layers. Two layers are parallel if the sites run the same way from the first plane of each to its second. The binding energy is against the layers alone on the same lattice, per area of one interface, and a spacing is between the facing planes of atoms. The potential's step is the electrostatic potential in the vacuum above less that below, and so is positive where the dipole points up. An electron's vacuum level is that much higher below than above. The polarisation is the dipole per area, which is ε₀ times the step. The moved electrons are those that cross the middle of a gap as the layers are put together.", "known_errors": ["Against measurements, r²SCAN+rVV10's mean absolute error, as a share of their mean, is 16% for the steps of BN's and four dichalcogenides' parallel stacks of 2 to 6 layers (chiefly Wang et al., arXiv:2108.07659, and Cao et al., arXiv:2407.20303; 14 values, mostly too low; 18% in changes between like cases, with 13 of 16 the right way; mark met); 0.3% for hexagonal layers' lattice constants, against their bulk crystals' (11 values, mostly too high; 2.2% in changes between like cases, with 53 of 53 the right way; mark met); 1.6% for the distances between layers' middles, against their bulk crystals' (13 values, mostly too high; 3.4% in changes between like cases, with 67 of 67 the right way; mark met). The marks are our own, and were set beforehand.", "r²SCAN+rVV10's steps are 10% off measured ones in bilayers and 20% in thicker stacks, for BN and dichalcogenides. It puts MoS₂'s above those of WS₂, MoSe₂ and WSe₂, where the one study of all four puts it lowest.", "The LDA has no long-range dispersion. Its binding energies in an early sample of bilayers differ from r²SCAN+rVV10's by 34% (144 cases, mostly below, and 50% at worst).", "Band edges and gaps weren't checked against measurements. These methods' gaps, HSE06's included, are usually under a free layer's quasiparticle gap."], "layers": [{"layer": "MoS₂", "structure": "trigonal prismatic (H)", "r²SCAN+rVV10": {"own_lattice_constant_A": 3.171, "strain_percent": 0.0, "size_of_its_own_step_V": 0.0}}], "each_layer_against_the_one_below": ["parallel", "antiparallel", "parallel", "antiparallel"], "lattice_constant_A": {"r²SCAN+rVV10": 3.171, "rev-vdW-DF2": 3.163, "optB86b-vdW": 3.161, "LDA": 3.12}, "binding_energy_meV_per_A2": {"r²SCAN+rVV10": 22.24, "LDA": 12.73}, "spacings_from_the_bottom_A": {"r²SCAN+rVV10": [3.098, 3.108, 3.09, 3.117], "rev-vdW-DF2": [3.018, 3.04, 3.017, 3.042], "optB86b-vdW": [3.038, 3.058, 3.038, 3.06], "LDA": [2.894, 2.927, 2.898, 2.926]}, "potential's_step_mV": {"r²SCAN+rVV10": 0.9, "rev-vdW-DF2": 0.0, "optB86b-vdW": -0.1, "LDA": -0.9, "HSE06-D3(BJ)": 0.9}, "methods_agree_on_its_sign": "too small to tell", "polarisation_pC_per_m": {"r²SCAN+rVV10": 0.008, "rev-vdW-DF2": 0.0, "optB86b-vdW": -0.001, "LDA": -0.008, "HSE06-D3(BJ)": 0.008}, "rise_of_the_mean_potential_at_the_atoms_from_each_layer_to_the_next_mV": {"r²SCAN+rVV10": [-47.4, 0.3, 55.5, -7.7], "rev-vdW-DF2": [-53.1, 0.0, 61.8, -9.0], "rev-vdW-DF2 with spin–orbit coupling": [-53.0, 0.1, 61.7, -8.9], "optB86b-vdW": [-50.2, 0.1, 57.8, -7.9], "LDA": [-68.6, -0.2, 80.9, -13.5], "HSE06": [-43.8, 0.2, 51.0, -6.7]}, "electrons_moved_up_across_each_gap_1e12_per_cm2": {"r²SCAN+rVV10": [1.7, 0.0, -1.77, 0.1]}, "gap_eV": {"r²SCAN+rVV10": 1.097, "rev-vdW-DF2": 0.934, "rev-vdW-DF2 with spin–orbit coupling": 0.921, "optB86b-vdW": 0.969, "LDA": 0.797, "HSE06": 1.508}, "valence_and_conduction_edges_against_the_vacuum_above_eV": {"r²SCAN+rVV10": [-5.484, -4.387], "rev-vdW-DF2": [-5.493, -4.559], "rev-vdW-DF2 with spin–orbit coupling": [-5.49, -4.57], "optB86b-vdW": [-5.47, -4.501], "LDA": [-5.374, -4.576], "HSE06": [-5.726, -4.218]}, "their_places": {"r²SCAN+rVV10": ["Γ, with 6%, 31%, 40%, 19% and 3% on the layers from the bottom", "K, with 0%, 0%, 0%, 100% and 0% on the layers from the bottom"], "rev-vdW-DF2 with spin–orbit coupling": ["Γ, with 7%, 32%, 40%, 19% and 3% on the layers from the bottom", "0.53 of the way from Γ to K, with 4%, 12%, 27%, 41% and 16% on the layers from the bottom"], "HSE06": ["Γ, with 6%, 30%, 40%, 20% and 3% on the layers from the bottom", "K, with 0%, 0%, 0%, 100% and 0% on the layers from the bottom"]}, "r²SCAN+rVV10_structure": {"cell_A": [[2.7463, -1.5856, 0.0], [2.7463, 1.5856, 0.0], [0.0, 0.0, 43.0]], "fractional_positions": {"S": "0.0000 0.0000 0.1745; 0.0000 0.0000 0.2470; 0.3333 0.3333 0.3191; 0.3333 0.3333 0.3916; 0.6667 0.6667 0.4638; 0.6667 0.6667 0.5363; 0.0000 0.0000 0.6082; 0.0000 0.0000 0.6807; 0.6667 0.6667 0.7532; 0.6667 0.6667 0.8257", "Mo": "0.3333 0.3333 0.2108; 0.6667 0.6667 0.3553; 0.3333 0.3333 0.5001; 0.6667 0.6667 0.6444; 0.0000 0.0000 0.7894"}}, "run_times": ["r²SCAN+rVV10 relaxation in VASP, 3 runs (3 atoms): 91 to 119 s each on 8 vCPUs (AMD EPYC).", "r²SCAN+rVV10 relaxation in VASP (15 atoms): 799 s on 16 vCPUs (AMD EPYC).", "r²SCAN+rVV10 single point and bands in VASP (15 atoms): 536 s on 32 vCPUs (AMD EPYC).", "rev-vdW-DF2 relaxation in VASP, 3 runs (3 to 15 atoms): 71 to 949 s each on 8 vCPUs (AMD EPYC).", "rev-vdW-DF2 single point and bands in VASP (15 atoms): 221 s on 16 vCPUs (Intel Xeon).", "rev-vdW-DF2 single point and bands with spin–orbit coupling in VASP (15 atoms): 890 s on 32 vCPUs (AMD EPYC).", "optB86b-vdW relaxation in VASP, 3 runs (3 to 15 atoms): 59 to 725 s each on 8 vCPUs (AMD EPYC).", "optB86b-vdW single point and bands in VASP (15 atoms): 291 s on 16 vCPUs (AMD EPYC).", "LDA relaxation in VASP, 3 runs (3 to 15 atoms): 29 to 712 s each on 8 vCPUs (AMD EPYC).", "LDA single point and bands in VASP (15 atoms): 199 s on 16 vCPUs (AMD EPYC).", "r²SCAN+rVV10 single points with spin in VASP (15 atoms): 736 s on 16 vCPUs (AMD EPYC).", "r²SCAN+rVV10 single points of the layers, together and alone, in VASP (15 atoms): 568 s on 16 vCPUs (Intel Xeon).", "HSE06-D3(BJ) single point in VASP (15 atoms): 1,003 s on 32 vCPUs (Intel Xeon)."]}